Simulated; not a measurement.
{"formula": "ScZn2Al", "space_group": "Cmcm", "property": "relaxed structure and formation energy", "method": {"name": "r²SCAN", "program": "dft", "known_error": "On alloys and other crystals with few anions or none in our tests, it missed measured formation enthalpies by 0.05 eV per atom and volumes by 1.5% on average. Its competing phases and elements may have used any of our builds. Put on one zero, their energies agreed within 0.13 meV per atom in nine of ten, but about one magnetic run in fifty ended in another state."}, "notes": ["DFT took every step of the relaxation. No distortion of lower symmetry was looked for, except any that an order of spins or orbitals brings, so the crystal may be unstable against one.", "The hull is built from a list of measured and predicted phases of these elements, in the same method. Most of those were relaxed by a learned potential and then loosely by DFT, which in a few left the potential's cell as it was.", "In our tests the cohesive energies of 22 transition metals missed by 0.4 eV per atom on average, and a compound carries its elements' errors in proportion.", "The states at the Fermi level are averaged over about 0.1 eV.", "The formation energy is relative to hcp Sc (ferromagnetic in r²SCAN, unlike the real metal; the moments lower that metal by about 40 meV per Sc atom), hcp Zn and fcc Al.", "Our list of phases has no other structure of this formula, so none was compared."], "caution": "Some of these results are doubtful; see the notes after them.", "structure": {"cell": {"a": 5.916, "b": 10.062, "c": 4.405}, "sites": [["Sc", "4c", 0, 0.1586, 0.25], ["Zn", "8g", 0.2352, 0.4144, 0.25], ["Al", "4c", 0, 0.6592, 0.25]], "relaxed_in": "r²SCAN", "before_relaxation": {"source": "a calculated one from the Open Quantum Materials Database", "space_group": "Cmcm", "cell": {"a": 5.872, "b": 10.209, "c": 4.455}, "sites": [["Sc", "4c", 0, 0.1652, 0.25], ["Zn", "8g", 0.2446, 0.4172, 0.25], ["Al", "4c", 0, 0.6572, 0.25]]}}, "values": {"formation_energy_eV_per_atom": -0.358, "energy_above_hull_meV_per_atom": 46, "cohesive_energy_eV_per_atom": 3.0, "band_gap_eV": 0.0, "states_at_fermi_level_per_eV_per_atom": 0.4, "unenhanced_sommerfeld_coefficient_mJ_per_K2_per_mol_of_atoms": 0.93, "density_g_per_cm3": 5.13, "volume_Å3_per_atom": 16.39, "magnetic_order": "none", "dimensions_of_bonding": 3, "is_polar": false, "nearest_neighbours_Å": {"Zn–Al": 2.71, "Sc–Zn": 2.8}, "neighbours": {"Sc": "8 Zn (4 at 2.80, 2 at 2.91 and 2 at 2.93 Å) and 4 Al (2 at 2.87 and 2 at 2.96 Å) [anticuboctahedron]", "Zn": "4 Al (2 at 2.71, 1 at 2.83 and 1 at 3.01 Å), 4 Zn (1 at 2.78, 2 at 2.80 and 1 at 3.13 Å) and 4 Sc (2 at 2.80, 1 at 2.91 and 1 at 2.93 Å) [anticuboctahedron]", "Al": "8 Zn (4 at 2.71, 2 at 2.83 and 2 at 3.01 Å) and 4 Sc (2 at 2.87 and 2 at 2.96 Å) [anticuboctahedron]"}, "shortest_distances_of_other_pairs_Å": {"Sc–Sc": 3.88, "Al–Al": 3.89}, "lowest_mixture_of_other_formulas": [{"formula": "ScZn3", "space_group": "Pnma", "share_of_atoms": 0.6, "formation_energy_eV_per_atom": -0.359, "structure_is_by_analogy": true}, {"formula": "Sc2ZnAl5", "space_group": "Pbam", "share_of_atoms": 0.4, "formation_energy_eV_per_atom": -0.47, "structure_is_by_analogy": true}], "energy_above_that_mixture_meV_per_atom": 46}, "notes_on_the_results": {"notes": ["Started from a learned potential's guess instead, DFT relaxes the crystal into another form, which isn't clearly lower.", "No lower state came from starting with parallel or opposed spins."]}, "run_times": {"relaxation_and_ground_state": ["The learned potential PET-MAD, first guess at the structure, which DFT may not use (8 atoms): 11 s on 4 vCPUs (Intel Xeon).", "r²SCAN single point, 16 runs (8 atoms): from 7 s (240 k-points, light settings) to 17 s (648 k-points) on 4 vCPUs (AMD EPYC), summing to 3.2 min.", "r²SCAN single point, 8 runs (16 atoms, spin-polarised, light settings): from 7 s (120 k-points) to 14 s (126 k-points) on 16 vCPUs (AMD EPYC), summing to 78 s.", "r²SCAN relaxation, 4 runs (8 atoms): from 7 s (300 k-points, 5 steps) to 12 s (720 k-points, 7 steps) on 16 vCPUs (AMD EPYC), summing to 38 s.", "r²SCAN relaxation (8 atoms, 120 k-points, 4 steps): 10 s on 4 vCPUs (AMD EPYC).", "r²SCAN single point with band energies (8 atoms, 336 k-points, bands at 266 k-points): 7 s on 16 vCPUs (AMD EPYC).", "Together these used 47 vCPU-minutes."]}}